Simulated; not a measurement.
{"formula": "Sr3Cu4As4", "space_group": "P-3m1", "property": "electric field gradients and quadrupole couplings", "method": {"name": "r²SCAN", "program": "dft", "known_error": "In our tests on 74 crystals, 83 quadrupole couplings of various elements lay typically 10% from the measured ones, and within 25% four times in five, though small ones can be far off."}, "notes": ["The gradients are for atoms at rest. Vzz is the tensor's principal value of largest size. A coupling is the size of eQVzz/h, for the isotope's tabulated quadrupole moment Q (Stone, IAEA, INDC(NDS)-0833, 2021). A site's number counts its element's sites in the structure's order."], "structure": {"cell": {"a": 4.175, "c": 15.713}, "sites": [["Sr", "1a", 0, 0, 0], ["Sr", "2c", 0, 0, 0.2802], ["Cu", "2d", "1/3", "2/3", 0.141], ["Cu", "2d", "1/3", "2/3", 0.5577], ["As", "2d", "1/3", "2/3", 0.4052], ["As", "2d", "1/3", "2/3", 0.862]], "relaxed_in": "r²SCAN", "starting_structure": "a calculated one from the Open Quantum Materials Database"}, "values": {"sites": {"Sr1": {"Vzz_1e21_V_per_m2": -2.15, "asymmetry": 0.0, "isotope": "87Sr", "quadrupole_coupling_size_MHz": 15.9, "highest_NQR_line_MHz": 2.65}, "Sr2": {"Vzz_1e21_V_per_m2": -1.65, "asymmetry": 0.0, "isotope": "87Sr", "quadrupole_coupling_size_MHz": 12.2, "highest_NQR_line_MHz": 2.03}, "Cu1": {"Vzz_1e21_V_per_m2": 9.29, "asymmetry": 0.0, "Vzz_axis": "along c", "isotope": "63Cu", "quadrupole_coupling_size_MHz": 49.4, "highest_NQR_line_MHz": 24.7}, "Cu2": {"Vzz_1e21_V_per_m2": 1.73, "asymmetry": 0.0, "Vzz_axis": "along c (towards a neighbouring As)", "isotope": "63Cu", "quadrupole_coupling_size_MHz": 9.18, "highest_NQR_line_MHz": 4.59}, "As1": {"Vzz_1e21_V_per_m2": -4.25, "asymmetry": 0.0, "isotope": "75As", "quadrupole_coupling_size_MHz": 31.9, "highest_NQR_line_MHz": 16.0}, "As2": {"Vzz_1e21_V_per_m2": -4.51, "asymmetry": 0.0, "isotope": "75As", "quadrupole_coupling_size_MHz": 33.9, "highest_NQR_line_MHz": 17.0}}}, "ground_state": {"method": "r²SCAN", "program": "dft", "energy_above_hull_meV_per_atom": 46, "magnetic_order": "none"}, "notes_on_the_results": {"notes": ["By Löwdin's projections, Cu1's d orbitals hold 9.75 electrons, and dxy + dx²−y² − (dxz + dyz)/2 − dz² is −0.04, with z along the axis of Vzz; Cu2's d orbitals hold 9.67 electrons, and dxy + dx²−y² − (dxz + dyz)/2 − dz² is +0.05, with z along the axis of Vzz. These counts move charge from anions to cations, so they compare only between sites with like neighbours, and to about 0.03 electron. A positive imbalance makes Vzz more positive, but uneven p orbitals, which aren't counted, often outweigh it.", "At Sr1, Sr2, As1 and As2, a coarser mesh of k-points may change the gradient by up to a quarter, or by 0.04 × 10²¹ V/m² where it is small."]}, "run_times": {"this_property": ["r²SCAN single point with electric field gradients, 2 runs (11 atoms): 14 s (900 k-points) and 15 s (576 k-points) on 16 vCPUs (AMD EPYC).", "r²SCAN single point (11 atoms, 576 k-points): 15 s on 16 vCPUs (AMD EPYC).", "Together these used 12 vCPU-minutes."]}}